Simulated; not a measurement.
{"material": "amorphous HfO₂", "defect": "Bi in place of Hf", "method": "These results are calculated by density functional theory, in the hybrid HSE06 unless a key names another functional. The film is modelled by 6 periodic cells, with no surface, which were chosen from 12 for a low energy and a wide gap. First the learned potential PET-MAD-S 1.6 quenched them from the melt at about 70 K/ps, with springs to keep hot anions from pairing. r²SCAN then aged each by keeping whichever of over 100 local disturbances lowered it, and r²SCAN+rVV10 relaxed it to zero stress. Plain r²SCAN then relaxed its atoms once more. Each site is a random Hf atom of a cell. The film only relaxes about the defect, and isn't melted or annealed with it, so an impurity that was there during growth may be bonded otherwise. Our plane-wave PAW DFT code relaxed each charge at fixed volume and spin, first in r²SCAN (500 eV) from distorted starts and from the neighbouring charges' structures, and then in HSE06 (450 eV) from the best of those, at Γ. Spin–orbit coupling and zero-point motion are left out. Charged cells have Kumagai and Oba's correction, and vertical levels that of Gake et al., both in our own code, with the film's dielectric constants from perturbation theory in r²SCAN, at Γ in one to three of its cells.", "known_error": "In our tests, mostly on vacancies, H and main-group guests in oxides and nitrides, a site's thermodynamic level in HSE06 moved by 0.05 eV in VASP at the same structures (root mean square), by 0.2 in a cell four times as large, and by 0.2 with 60% more starts, which moved a mean of six sites by 0.1. Most hardly moved, and a few by 1 eV or more. Those starts moved HSE06's vertical levels by 0.4 eV, and formation energies in both HSE06 and r²SCAN by 0.2, apart from two sites in Si₃N₄. Where we compared them, HSE06's gaps of such cells lay from about 1.5 eV under measured ones (SiO₂ and AlN) to about 1 over (Nb₂O₅), so whether a level near an edge is in a real film's gap isn't settled.", "check_against_measurements": "In HSE06, eleven vertical levels in amorphous oxides were 0.9 eV from measured absorption, photoemission and detrapping energies (root mean square), which misses our bar of 0.6, though an absorption also has the attraction that these leave out. The error in a change was 1.2 eV, against 2.1 for predicting none. HSE06's thermodynamic levels in two silicate glasses failed against redox potentials in melts: under 80% of pairs were in order, and changes were worse than predicting none. A melt compensates each charge and these cells don't, and the errors follow the defect's charge, by about 1 eV for each unit.", "definitions": "A level is the Fermi level at which two relaxed charges are equal in energy, whatever barrier lies between them. A vertical level keeps the atoms of its first charge, and has no attraction between electron and hole. Each method's edges are its own highest filled and lowest empty levels of the same cell with nothing added. They can be tail states, and they and the film's own traps can lie on the miscoordinated atoms that a fast quench leaves. U is the level at which a charge gains an electron less that at which it loses one. It is given only at sites where every carrier is on or beside the defect, and the spin on the Bi changes in both steps with no bond between anions made or broken, so its mean needn't be the difference of the mean levels. A carrier counts as spread if under about half of it lies in a sphere of 15 atoms' volume. So small a cell can't hold a shallow, hydrogen-like state. A state with no unpaired electron is spin-restricted. Each method has its own state of each charge, which is the lowest that it found, except that one with a spread carrier has to be 0.7 eV lower to count, and one with a carrier trapped elsewhere 0.5 eV. Charges that weren't tried can be lower, as the film itself can trap further carriers. A bond is any contact within 0.45 Å of the covalent radii's sum that no third atom bridges at over 80°. Formation energies have the Fermi level at the method's own valence edge, and exchange atoms with rhombohedral Bi and hcp Hf. They leave out what the glass itself gained, where undoing the defect shows a gain. If the Bi held all the change, its formal valence would be the charge plus 4. An atom's spin or share is that in its Voronoi cell.", "charges_tried": ["+1", "0", "−1", "−2"], "site": "4 of 6", "place_angstrom": [7.72, 10.66, 6.11], "bonds_of_the_Hf_that_was_there_in_r2scan": "O at 2.03, O at 2.04, O at 2.07, O at 2.09, O at 2.10, O at 2.17 Å", "the_host_cells_atoms_by_number_of_bonds_in_r2scan": {"Hf": {"5": 1, "6": 12, "7": 23}, "O": {"2": 1, "3": 48, "4": 23}}, "structure_before_relaxing_made_from_the_r2scan_host": {"lattice_angstrom": [[10.731, 0.354, -0.204], [0.352, 11.184, -0.263], [-0.196, -0.263, 11.079]], "positions_angstrom": {"Hf1": [8.15, 4.39, 10.36], "Hf2": [6.52, 8.17, 0.96], "Hf3": [5.05, 9.75, 4.28], "Hf4": [5.68, 4.62, 1.51], "Hf5": [9.13, 2.59, 6.93], "Hf6": [9.93, 0.0, 9.22], "Hf7": [9.82, 0.9, 3.98], "Hf8": [9.76, 9.43, 1.29], "Hf9": [4.0, 7.22, 2.78], "Hf10": [4.37, 0.43, 7.4], "Hf11": [1.1, 4.89, 3.71], "Hf12": [6.21, 9.71, 9.57], "Hf13": [2.88, 9.16, 7.96], "Hf14": [6.88, 1.65, 9.15], "Hf15": [8.8, 4.62, 2.67], "Hf16": [0.75, 5.02, 8.54], "Hf17": [2.84, 2.95, 1.49], "Hf18": [4.22, 3.53, 9.6], "Hf19": [8.93, 1.56, 1.19], "Hf20": [5.09, 0.73, 1.25], "Hf21": [0.79, 6.07, 0.69], "Hf22": [3.02, 6.62, 5.92], "Hf23": [1.5, 8.84, 3.81], "Hf24": [3.48, 6.77, 10.52], "Hf25": [1.32, 0.41, 6.57], "Hf26": [8.81, 7.66, 9.38], "Hf27": [3.44, 3.35, 5.3], "Hf28": [8.58, 8.11, 4.08], "Hf29": [6.67, 1.88, 3.67], "Hf30": [6.2, 4.93, 4.94], "Hf31": [9.03, 5.56, 6.01], "Hf32": [1.25, 0.03, 1.23], "Hf33": [10.7, 8.42, 6.75], "Hf34": [1.67, 1.64, 9.66], "Hf35": [5.88, 6.75, 8.15], "O36": [5.63, 9.95, 0.49], "O37": [5.1, 6.67, 1.01], "O38": [7.47, 6.11, 9.5], "O39": [10.81, 1.42, 2.28], "O40": [2.19, 3.48, 8.79], "O41": [7.95, 0.95, 5.09], "O42": [9.07, 11.05, 2.36], "O43": [10.54, 1.93, 5.62], "O44": [8.76, 2.49, 3.21], "O45": [7.03, 6.04, 6.59], "O46": [2.13, 6.72, 3.82], "O47": [0.91, 9.97, 7.49], "O48": [4.83, 2.74, 2.04], "O49": [7.5, 5.55, 1.09], "O50": [7.88, 6.13, 4.14], "O51": [3.53, 10.28, 5.97], "O52": [2.49, 0.38, 8.3], "O53": [5.38, 7.78, 9.98], "O54": [5.5, 0.1, 5.78], "O55": [1.67, 4.58, 1.75], "O56": [1.22, 2.21, 0.44], "O57": [6.34, -0.13, 8.14], "O58": [2.55, 7.16, 1.2], "O59": [5.06, 2.26, 8.2], "O60": [8.18, 8.28, 2.1], "O61": [4.12, 7.58, 7.42], "O62": [6.98, 1.55, 1.65], "O63": [10.22, 4.3, 7.11], "O64": [2.44, 3.2, 3.6], "O65": [2.91, 1.73, 6.24], "O66": [9.73, 9.28, 8.5], "O67": [1.78, 5.71, 10.11], "O68": [10.23, 11.03, 0.0], "O69": [3.05, 0.75, 1.72], "O70": [9.72, 6.76, 7.74], "O71": [7.91, 3.78, 5.74], "O72": [10.1, 5.19, 10.02], "O73": [3.5, 1.85, 10.62], "O74": [8.49, 0.78, 7.7], "O75": [9.36, 9.54, 5.64], "O76": [4.84, 5.41, 3.28], "O77": [4.58, 10.01, 8.48], "O78": [1.73, 8.3, 5.84], "O79": [1.09, 10.66, 4.57], "O80": [3.34, 9.27, 3.18], "O81": [6.86, 3.97, 3.11], "O82": [3.91, 4.5, 0.41], "O83": [5.89, 0.49, 10.49], "O84": [5.64, 8.46, 2.71], "O85": [1.08, 9.51, 1.84], "O86": [5.39, 2.95, 4.89], "O87": [10.1, 4.61, 4.29], "O88": [6.19, 3.38, 10.49], "O89": [7.15, 8.39, 8.21], "O90": [10.33, 7.99, -0.09], "O91": [2.65, 8.36, 9.71], "O92": [4.42, 7.64, 4.81], "O93": [6.98, 9.12, 4.89], "O94": [10.78, 1.75, 8.21], "O95": [1.06, -0.29, 10.27], "O96": [4.49, 5.06, 6.08], "O97": [8.91, 12.51, 9.95], "O98": [8.02, 9.16, -0.31], "O99": [4.52, 5.47, 9.13], "O100": [-0.42, 8.39, 3.39], "O101": [1.52, 6.6, 7.56], "O102": [5.43, 0.21, 3.24], "O103": [2.0, 4.79, 5.6], "O104": [8.94, 3.34, 11.97], "O105": [10.29, 6.02, 2.15], "O106": [8.04, 3.32, 8.59], "O107": [10.03, 7.14, 5.25], "Bi108": [7.72, 10.66, 6.11]}}, "gap_in_hse06_ev": 5.55, "gap_in_r2scan_ev": 4.42, "levels": [{"charges": "+1/0", "above_valence_edge_in_hse06_ev": 1.74, "below_conduction_edge_in_hse06_ev": 3.81, "above_valence_edge_in_r2scan_ev": 0.93}, {"charges": "0/−1", "above_valence_edge_in_hse06_ev": 1.43, "below_conduction_edge_in_hse06_ev": 4.12, "above_valence_edge_in_r2scan_ev": 0.79}, {"charges": "−1/−2", "above_valence_edge_in_hse06_ev": 4.6, "below_conduction_edge_in_hse06_ev": 0.95, "above_valence_edge_in_r2scan_ev": 3.71}, {"charges": "+1/−1", "above_valence_edge_in_hse06_ev": 1.58, "below_conduction_edge_in_hse06_ev": 3.97, "above_valence_edge_in_r2scan_ev": 0.86}], "vertical_levels": [{"from_charge": "+1", "to_charge": "0", "above_valence_edge_in_hse06_ev": 3.05, "below_conduction_edge_in_hse06_ev": 2.5}, {"from_charge": "0", "to_charge": "+1", "above_valence_edge_in_hse06_ev": 0.58, "below_conduction_edge_in_hse06_ev": 4.97}, {"from_charge": "0", "to_charge": "−1", "above_valence_edge_in_hse06_ev": 2.52, "below_conduction_edge_in_hse06_ev": 3.03}, {"from_charge": "−1", "to_charge": "0", "above_valence_edge_in_hse06_ev": 0.5, "below_conduction_edge_in_hse06_ev": 5.05}, {"from_charge": "−2", "to_charge": "−1", "above_valence_edge_in_hse06_ev": 2.56, "below_conduction_edge_in_hse06_ev": 3.0}], "u_by_charge_in_hse06_ev": {"0": -0.31, "−1": 3.17}, "states_in_hse06": [{"charge": "+1", "unpaired_electrons": 0, "lowest_of_the_charges_tried_at_fermi_levels": "below 1.58 eV", "formation_energy_in_r2scan_ev": 7.82, "correction_included_in_hse06_ev": 0.04, "bonds_of_the_added_Bi": "O at 2.03, O at 2.07, O at 2.08, O at 2.09, O at 2.10, O at 2.14 Å", "unpaired_electrons_tried_in_either_method": [0], "starts": {"HSE06": 1, "r²SCAN": 13}, "largest_force_ev_per_angstrom": 0.031}, {"charge": "0", "unpaired_electrons": 1, "carriers": "on or beside the defect", "formation_energy_in_r2scan_ev": 8.75, "bonds_of_the_added_Bi": "O at 2.15, O at 2.17, O at 2.18, O at 2.19, O at 2.24, O at 2.24 Å", "atoms_with_most_spin": [{"atom": "Bi108", "spin": 0.23}, {"atom": "O75", "spin": 0.2, "from_the_added_atom_angstrom": 2.2, "bonds": "Hf at 2.11, Bi at 2.18, Hf at 2.26 Å"}, {"atom": "O93", "spin": 0.14, "from_the_added_atom_angstrom": 2.2, "bonds": "Hf at 2.04, Hf at 2.14, Bi at 2.19 Å"}, {"atom": "O57", "spin": 0.12, "from_the_added_atom_angstrom": 2.2, "bonds": "Hf at 2.08, Hf at 2.15, Hf at 2.16, Bi at 2.24 Å"}], "unpaired_electrons_tried_in_either_method": [1], "starts": {"HSE06": 1, "r²SCAN": 13}, "largest_force_ev_per_angstrom": 0.007, "relaxed_positions_of_atoms_that_moved_over_0.15_angstrom": {"Hf25": [1.41, 0.32, 6.48], "O54": [5.48, -0.03, 5.86], "O57": [6.26, -0.06, 8.28], "O75": [9.56, 9.58, 5.37], "O93": [7.04, 9.01, 4.79], "O94": [10.63, 1.84, 8.38], "O100": [-0.33, 8.22, 3.25], "Bi108": [7.78, 10.51, 6.21]}}, {"charge": "−1", "unpaired_electrons": 0, "carriers": "on or beside the defect", "lowest_of_the_charges_tried_at_fermi_levels": "above 1.58 eV and below 4.60 eV", "formation_energy_in_r2scan_ev": 9.55, "correction_included_in_hse06_ev": 0.1, "bonds_of_the_added_Bi": "O at 2.18, O at 2.25, O at 2.27, O at 2.33, O at 2.34, O at 2.39 Å", "unpaired_electrons_tried_in_either_method": [0, 2], "starts": {"HSE06": 1, "r²SCAN": 21}, "largest_force_ev_per_angstrom": 0.023, "relaxed_positions_of_atoms_that_moved_over_0.15_angstrom": {"Hf3": [5.16, 9.61, 4.28], "Hf6": [9.83, 0.11, 9.26], "Hf7": [9.79, 0.79, 4.08], "Hf12": [6.09, 9.79, 9.63], "Hf14": [6.8, 1.71, 9.26], "Hf20": [5.09, 0.68, 1.42], "Hf25": [1.46, 0.3, 6.46], "Hf26": [8.76, 7.81, 9.28], "Hf28": [8.75, 8.06, 3.92], "Hf34": [1.55, 1.74, 9.66], "O42": [9.14, 10.91, 2.41], "O43": [10.52, 1.75, 5.77], "O51": [3.49, 10.21, 6.11], "O52": [2.43, 0.69, 8.22], "O54": [5.47, -0.14, 5.9], "O57": [6.19, -0.03, 8.35], "O62": [6.99, 1.45, 1.8], "O65": [3.01, 1.64, 6.05], "O66": [9.66, 9.4, 8.31], "O73": [3.37, 1.98, 10.58], "O74": [8.37, 0.91, 7.86], "O75": [9.75, 9.55, 5.17], "O77": [4.39, 10.11, 8.61], "O79": [1.21, 10.68, 4.4], "O83": [5.77, 0.56, 10.64], "O93": [7.11, 8.95, 4.67], "O94": [10.54, 1.93, 8.46], "O97": [8.79, 12.49, 10.07], "O100": [-0.23, 8.05, 3.06], "Bi108": [7.8, 10.4, 6.28]}}, {"charge": "−2", "unpaired_electrons": 1, "carriers": "on or beside the defect", "lowest_of_the_charges_tried_at_fermi_levels": "above 4.60 eV", "formation_energy_in_r2scan_ev": 13.26, "correction_included_in_hse06_ev": 0.28, "bonds_of_the_added_Bi": "O at 2.22, O at 2.32, O at 2.34, O at 2.54 Å", "atoms_with_most_spin": [{"atom": "Bi108", "spin": 0.45}, {"atom": "Hf3", "spin": 0.15, "from_the_added_atom_angstrom": 3.3, "bonds": "O at 2.01, O at 2.10, O at 2.13, O at 2.14, O at 2.23, O at 2.23 Å"}], "unpaired_electrons_tried_in_either_method": [1], "starts": {"HSE06": 1, "r²SCAN": 20}, "largest_force_ev_per_angstrom": 0.039, "relaxed_positions_of_atoms_that_moved_over_0.15_angstrom": {"Hf6": [9.86, 0.06, 9.1], "Hf7": [9.8, 0.54, 3.95], "Hf8": [9.88, 9.38, 1.03], "Hf9": [4.15, 7.23, 2.86], "Hf11": [1.06, 4.83, 3.88], "Hf13": [2.8, 8.99, 7.98], "Hf15": [8.84, 4.23, 2.77], "Hf16": [0.74, 5.14, 8.64], "Hf19": [8.83, 1.38, 1.17], "Hf21": [0.8, 6.23, 0.88], "Hf23": [1.49, 8.76, 3.66], "Hf25": [1.43, 0.29, 6.36], "Hf26": [8.76, 7.78, 9.19], "Hf28": [9.31, 7.5, 3.59], "Hf29": [6.63, 1.62, 3.78], "Hf30": [6.3, 4.82, 4.95], "Hf32": [1.22, 0.19, 1.13], "Hf33": [10.7, 8.38, 6.41], "O37": [5.23, 6.74, 1.08], "O39": [10.67, 1.39, 2.2], "O41": [7.91, 0.47, 4.88], "O42": [9.1, 10.83, 2.16], "O43": [10.4, 1.56, 5.71], "O44": [8.67, 2.16, 3.27], "O46": [2.37, 6.64, 3.85], "O47": [0.93, 9.96, 7.34], "O49": [7.57, 5.41, 1.1], "O50": [8.08, 5.85, 4.1], "O52": [2.44, 0.64, 8.16], "O58": [2.67, 7.19, 1.3], "O60": [8.35, 8.24, 1.99], "O62": [6.89, 1.38, 1.72], "O65": [2.97, 1.66, 6.03], "O66": [9.66, 9.35, 8.2], "O67": [1.73, 5.83, 10.24], "O68": [10.28, 10.98, -0.18], "O74": [8.39, 0.92, 7.71], "O75": [10.26, 9.36, 4.37], "O76": [5.04, 5.42, 3.31], "O77": [4.39, 10.06, 8.53], "O78": [1.85, 8.29, 5.72], "O79": [1.39, 10.75, 4.28], "O81": [6.87, 3.77, 3.12], "O84": [5.81, 8.55, 2.82], "O85": [1.07, 9.69, 1.81], "O87": [10.29, 4.07, 4.18], "O90": [10.33, 7.96, -0.38], "O93": [8.78, 7.84, 5.64], "O94": [10.62, 1.91, 8.4], "O97": [8.77, 12.37, 9.95], "O100": [0.19, 7.64, 2.48], "O101": [1.54, 6.8, 7.58], "O102": [5.25, 0.17, 3.21], "O103": [2.1, 4.74, 5.7], "O104": [8.89, 3.14, 11.97], "O105": [10.09, 5.84, 2.35], "O107": [10.7, 6.6, 4.96], "Bi108": [7.66, 10.08, 6.06]}}]}